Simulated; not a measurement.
{"formula": "Bi2TeSe2", "space_group": "R-3m", "property": "point defect", "of": {"defect": "F on Te's site"}, "method": {"name": "DD-RSH-CAM supercell at one k-point, with the atoms held where r²SCAN+rVV10 left them after a search in PBEsol, and corrected for its size", "program": "VASP 6.6.1, with our DFT code for the band gap and the permittivities, and pydefect 0.10.1 for the correction", "known_error": "Seventeen donors' levels were 0.19 eV from measured ones on average, but the six deeper than 0.1 eV were 0.4 off and the worst 1.7."}, "notes": ["Charges from +1 to −1 were calculated, in a supercell of 50 atoms whose images lie 11.2 Å apart. There, at one mean-value k-point, away from Γ, VASP relaxed ten defect structures with PBEsol, and then, with r²SCAN+rVV10, the best at each charge that the defect held. A relaxation stops, often at its first step in the second functional, once it is predicted to gain under 4 meV more in the first or 8 meV in the second, and that gain is counted. One that runs out of steps may have up to 50 meV left. The size correction (after Kumagai and Oba) uses a static permittivity of 16 to 104 by axis.", "Only the nearest neighbours are listed, so longer bonds may be left out.", "The remaining notes are on the crystal's structure and ground state.", "The ground state's two gaps alone don't show whether spin–orbit coupling has inverted the bands.", "Without spin–orbit coupling, the gap in r²SCAN+rVV10 of a compound of Pb, Bi or Po can be far wider than the real one, as it is in PbTe and Bi₂Te₃.", "With spin–orbit coupling a gap in r²SCAN+rVV10 is usually too narrow, unless the bands are inverted, so it needn't be nearer the real one than the gap without."], "caution": "The crystal's structure or ground state is in some doubt; see the notes after the results.", "structure": {"cell": {"a": 4.236, "c": 29.873}, "sites": [["Bi", "6c", 0, 0, 0.4043], ["Te", "3a", 0, 0, 0], ["Se", "6c", 0, 0, 0.2122]], "relaxed_in": "r²SCAN+rVV10", "starting_structure": "a calculated one from the Materials Project"}, "values": {"host_band_gap_eV": 1.08, "stable_charges": [1, -1], "transition_levels": [{"charges": "+1/-1", "above_valence_band_eV": 0.84, "below_conduction_band_eV": 0.24}]}, "ground_state": {"method": "r²SCAN+rVV10", "program": "our DFT code", "energy_above_hull_meV_per_atom": 41, "magnetic_order": "none"}, "notes_on_the_results": {"notes": ["VASP then ran DD-RSH-CAM on three of the defect's structures and on the perfect cell, with the atoms held. Those are the states that were stable in r²SCAN or might become so, and the hybrid hasn't tested any other charge. The valence-band top is the perfect cell's highest level, moved by r²SCAN's step from its k-point to the true top, and the gap of 1.1 eV is DD-RSH-CAM's by our DFT code. These values leave out spin–orbit coupling, which narrows the ground state's gap by 0.92 eV. DD-RSH-CAM's share of exact exchange falls from 100% at short range to 5% at long range, which is the inverse of the crystal's electronic permittivity, and is half way between at 0.4 Å.", "As the Fermi level rises through the gap, the defect's charge goes from +1 to −1. (+1/−1) lies 0.84 eV above the valence-band top and 0.24 eV below the conduction-band bottom. It takes more than one electron at once (negative U), and there the charge 0 lies 0.22 eV higher.", "Counting from the valence-band top, the study from r²SCAN+rVV10's energies, in HSE06's gap of 1.2 eV, has (+1/−1) at 0.82 eV. That puts (+1/−1) 0.37 eV below HSE06's conduction-band bottom.", "At a charge of +1, it has 3 Bi at 2.52 to 2.55 Å, where Te had 6 Bi at 3.24 Å, and lies 1.1 Å off the site. At a charge of −1, it has 3 Bi at 2.50 to 2.53 Å, where Te had 6 Bi at 3.24 Å, and lies 1.3 Å off the site.", "The remaining notes are on the crystal's structure and ground state.", "Another structure of this formula, one from the Materials Project in space group R3m, lies 40 meV per atom below the crystal."]}, "run_times": {"this_property": ["Our DFT code, r²SCAN DFPT permittivity and Born charges with their ground state (5 atoms, 200 k-points, 1,350-point k-mesh for the density and further k-points of its own for the field's response): 5 s on one H100 GPU.", "Our DFT code, RPA@r²SCAN dielectric matrix at one q-point with its ground state (5 atoms, 4 k-points, 645 empty bands, 150 eV screening cutoff): 7 s on 16 vCPUs (AMD EPYC).", "Our DFT code, DD-RSH-CAM single point (5 atoms, 100 k-points): 24 s on 16 vCPUs (AMD EPYC).", "Our DFT code, DD-RSH-CAM's screened stand-in single point with band energies (5 atoms, 100 k-points, bands at 6 k-points): 64 s on 16 vCPUs (AMD EPYC).", "Our DFT code, r²SCAN single point, 2 runs (5 atoms): 6 s (81 k-points) and 6 s (338 k-points) on 4 vCPUs (Intel Xeon).", "Our DFT code, r²SCAN single point with band energies, 4 runs (5 atoms): from 5 s (121 k-points, bands at 4 k-points) to 8 s (81 k-points, bands at 59 k-points) on 4 vCPUs, summing to 26 s.", "Our DFT code, HSE06 single point with band energies (5 atoms, 100 k-points, bands at 7 k-points): 65 s on 16 vCPUs (AMD EPYC).", "Our DFT code, r²SCAN DFPT Γ-point phonons, permittivity and Born charges with their ground state (5 atoms, 200 k-points, 1,350-point k-mesh for the density and further k-points of its own for the field's response): 44 s on 16 vCPUs (AMD EPYC).", "pydefect, finite-size charge corrections, 11 runs: 2 to 3 s each on 4 vCPUs, summing to 25 s.", "Its runs, timed or not, include those on the perfect crystal, and the semilocal search for the defect's structures."]}}